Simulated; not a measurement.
{"formula": "CoAsTe", "space_group": "Pbca", "property": "relaxed structure and formation energy", "method": {"name": "r²SCAN", "program": "dft", "known_error": "On compounds other than oxides and halides in our tests, it missed measured formation enthalpies by 0.06 eV per atom and volumes by 1.6% on average. Its competing phases and elements may have used any of our builds. Put on one zero, their energies agreed within 0.13 meV per atom in nine of ten, but about one magnetic run in fifty ended in another state."}, "notes": ["A learned potential took the relaxation's first steps, and DFT finished it. No distortion of lower symmetry was looked for, except any that an order of spins or orbitals brings, so the crystal may be unstable against one.", "The values with spin–orbit coupling rest on a further run, with no atom moved. All the others leave it out.", "The hull is built from a list of measured and predicted phases of these elements, in the same method. Most of those were relaxed by a learned potential and then loosely by DFT, which in a few left the potential's cell as it was.", "In our tests the cohesive energies of 22 transition metals missed by 0.4 eV per atom on average, and a compound carries its elements' errors in proportion."], "caution": "Some of these results are doubtful; see the notes after them.", "values": {"formation_energy_eV_per_atom": -0.223, "energy_above_hull_meV_per_atom": 0, "cohesive_energy_eV_per_atom": 3.51, "band_gap_eV": 0.22, "gap_is_direct": false, "least_direct_gap_eV": 0.3, "density_g_per_cm3": 7.96, "volume_Å3_per_atom": 18.19, "magnetic_order": "none", "formation_energy_with_spin_orbit_eV_per_atom": -0.218, "band_gap_with_spin_orbit_eV": 0.24, "least_direct_gap_with_spin_orbit_eV": 0.32, "dimensions_of_bonding": 3, "is_polar": false, "nearest_neighbours_Å": {"Co–As": 2.36, "Co–Te": 2.53}, "neighbours": {"Co": "3 As (1 at 2.36, 1 at 2.37 and 1 at 2.40 Å) and 3 Te (1 at 2.53, 1 at 2.56 and 1 at 2.59 Å) [CoAs₃Te₃ octahedron, angles 82 to 99°]", "As": "3 Co (1 at 2.36, 1 at 2.37 and 1 at 2.40 Å) and 1 Te at 2.65 Å", "Te": "3 Co (1 at 2.53, 1 at 2.56 and 1 at 2.59 Å) and 1 As at 2.65 Å"}, "shortest_distances_of_other_pairs_Å": {"Co–Co": 3.57}, "lowest_mixture_of_other_formulas": [{"formula": "CoAs2", "space_group": "P2_1/c", "share_of_atoms": 0.5, "formation_energy_eV_per_atom": -0.277, "structure_is_from": "the Materials Project"}, {"formula": "CoTe2", "space_group": "Pnnm", "share_of_atoms": 0.5, "formation_energy_eV_per_atom": -0.167, "structure_is_from": "the Materials Project"}], "energy_above_that_mixture_meV_per_atom": 0}, "structure": {"cell": {"a": 5.985, "b": 6.1, "c": 11.956}, "sites": [["Co", "8c", 0.0103, 0.1713, 0.1207], ["As", "8c", 0.1382, 0.6772, 0.5618], ["Te", "8c", 0.1208, 0.0552, 0.3214]], "relaxed_in": "r²SCAN", "before_relaxation": {"source": "a guess, made by putting other elements into another crystal's structure, and relaxing or resizing it with learned potentials", "space_group": "Pbca", "cell": {"a": 5.986, "b": 6.095, "c": 11.948}, "sites": [["Co", "8c", 0.0107, 0.1709, 0.1202], ["As", "8c", 0.1378, 0.679, 0.5619], ["Te", "8c", 0.122, 0.0539, 0.3209]]}}, "notes_on_the_results": {"notes": ["With a gap as narrow as this crystal's, r²SCAN can put the wrong valley lowest, as it does in Ge.", "Through its 3 As, Co shares an edge with 1 Co, and corners with 4 Co (Co–As–Co 123 to 127°). That count leaves out Te.", "The formation energy is relative to ferromagnetic fcc Co (lower in r²SCAN than its usual form), black As (not its usual form) and trigonal Te.", "Another structure of this formula, one built by analogy with a form of FeAsTe, in space group P2_1/c, is level with the crystal, and has nearly the same volume.", "The relaxed crystal is itself among the listed phases, one built by analogy with a form of CoAsSe.", "No lower state came from starting with parallel or opposed spins.", "The band gap is indirect, from a point near k = (0, 0, 0.45) to Γ. At their nearest, the two edges' k-points lie 0.24 Å⁻¹ apart. The least direct gap lies at a point near k = (0, 0, 0.38). Here k is in the reciprocal axes of the conventional cell.", "Spin–orbit coupling changes the gap by at most a third, and on average narrows the direct gaps by under a third of the least one, so the bands are taken not to be inverted by it. Its band edges weren't searched for again with spin–orbit coupling, so its gap with that may be too wide.", "In r²SCAN, a gap as narrow as this crystal's is often half the real one, or less."]}, "run_times": {"relaxation_and_ground_state": ["The learned potential PET-OMat, first guess at the structure, which DFT may not use (24 atoms): 11 s on 4 vCPUs (AMD EPYC).", "r²SCAN single point, 4 runs (24 atoms): from 24 s (36 k-points, light settings) to 62 s (24 k-points, spin-polarised) on 4 vCPUs (Intel Xeon), summing to 2.8 min.", "r²SCAN single point, 7 runs (24 atoms): from 17 s (100 k-points) to 83 s (64 k-points, spin-polarised, light settings) on 16 vCPUs (Intel Xeon), summing to 5.2 min.", "r²SCAN relaxation (24 atoms, 48 k-points, 7 steps): 28 s on 16 vCPUs (Intel Xeon).", "r²SCAN single point with band energies, 3 runs (24 atoms, 48 k-points): from 8 s (bands at 16 k-points) to 40 s (bands at 84 k-points) on 16 vCPUs, summing to 85 s.", "r²SCAN+SOC single point with band energies (24 atoms, 36 k-points, bands at 16 k-points): 30 s on 16 vCPUs (AMD EPYC).", "Together these used 2.2 vCPU-hours."]}}